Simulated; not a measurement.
{"formula": "Co4InO8", "space_group": "C2/m", "property": "effective masses", "method": {"name": "r²SCAN+U without spin–orbit coupling or phonons, as the bare bands' conductivity masses, averaged over each edge's carriers at 300 K", "program": "The DFT code and BoltzTraP2 26.3.1"}, "notes": ["A carrier's mass is the harmonic mean over directions.", "The distance to the next band is the least at one k-point, among the states within 0.1 eV of the edge.", "Spin–orbit coupling on its heavy atoms can change the masses markedly.", "The moments are held in their order, which a real crystal may have lost at 300 K. Another order, even of nearly the same energy, can halve or double a heavy mass.", "Values are capped at 50 mₑ. A heavier mass is only rough, and the interpolation's noise can make it far too light.", "These masses can depend strongly on the U, and with the same U two codes differed by a quarter in one of our tests. Real carriers in such a crystal may hop as small polarons, which are left out.", "The remaining notes are on the crystal's structure and ground state.", "In our tests on oxides, the gap in r²SCAN with a U missed measured ones by 0.5 eV on average, and was about as often too wide as too narrow.", "r²SCAN+U can choose the wrong magnetic order, or give one to a crystal that really has none.", "With a U, an order of the d orbitals can distort a crystal far more than it really does."], "caution": "Some of these results are doubtful; see the notes after them.", "structure": {"cell": {"a": 9.66, "b": 5.634, "c": 6.086, "beta": 122.88}, "sites": [["Co", "2a", 0, 0, 0], ["Co", "2b", 0, 0.5, 0], ["Co", "4e", 0.25, 0.25, 0], ["In", "2c", 0, 0, 0.5], ["O", "4i", 0.2258, 0, 0.1833], ["O", "4i", 0.2608, 0, 0.8015], ["O", "8j", 0.0164, 0.2423, 0.8014]], "relaxed_in": "r²SCAN+U (U = 2.3 eV on Co)", "starting_structure": "a calculated one from the Alexandria database"}, "values": {"electron_mass_mₑ": 8.2, "electron_masses_by_direction_mₑ": {"along a": 4.6, "along b": 7.0, "normal to the ab plane": "over 50"}, "electron_density_of_states_mass_mₑ": 5.8, "effective_density_of_conduction_states_at_300_K_per_cm3": 3.5e+20, "distance_to_the_next_conduction_band_of_its_spin_eV": 0.24, "hole_mass_mₑ": 3.1, "hole_masses_by_direction_mₑ": {"at 3° from a": 1.4, "along b": 4.2, "at 3° from the normal to the ab plane": 43}, "hole_density_of_states_mass_mₑ": 3.9, "effective_density_of_valence_states_at_300_K_per_cm3": 1.9e+20, "distance_to_the_next_valence_band_of_its_spin_eV": 0.02}, "ground_state": {"method": "r²SCAN+U", "program": "dft", "energy_above_hull_meV_per_atom": 115, "magnetic_order": "antiferromagnetic"}, "notes_on_the_results": {"notes": ["Electrons: 4.58 mₑ along a, 7.02 along b and 240 normal to the ab plane, with a harmonic mean of 8.22. Their density-of-states mass, with all bands and valleys, is 5.81 mₑ. At the edge's own wavevector, the next band of its spin lies 1.03 eV higher. Among the states within 0.1 eV of the edge, that vertical distance falls to about 0.24 eV.", "The gap of these bands, 1.05 eV, is well under HSE06's, 2.18, but HSE06 can overstate the gaps of such compounds, so either may be the nearer.", "The magnetic cell is twice as large as the crystal's primitive cell. That folds the bands, so the next band can be the same one, brought from another wavevector.", "The remaining notes are on the crystal's structure and ground state.", "The crystal's relaxation began in space group R-3m with 13 atoms in the primitive cell, and didn't keep that symmetry."], "on_the_method": {"known_error": "We have no test on magnets or on bands as narrow as its electrons' and holes', whose masses depend strongly on the functional and the U, and whose real carriers often hop as small polarons."}}, "run_times": {"this_property": ["r²SCAN+U single point with band energies, 5 runs (26 atoms, 147 k-points, spin-polarised): from 86 s (bands at 260 k-points) to 2.3 min (bands at 320 k-points) on 16 vCPUs (AMD EPYC), summing to 9.2 min.", "BoltzTraP2, band interpolation and Boltzmann transport (26 atoms, 16 bands, 632 irreducible k-points): 15 s on 4 vCPUs (AMD EPYC).", "Together these used 2.5 vCPU-hours."]}}